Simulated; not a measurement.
{"formula": "LaMgTe2", "space_group": "Amm2", "property": "orbital make-up of the electronic states", "method": {"name": "r²SCAN+rVV10, with Löwdin's projections of the states", "program": "our DFT code", "known_error": "In our tests on 61 crystals, our DFT code and VASP agreed within 0.05 eV on a centre and 1 point on a share nine times in ten, but another choice of orbitals often changes a share by 10 to 60% of itself, and typically moves a centre by 0.1 eV, or by 0.3 for an early metal's d and 0.7 for a metal's p."}, "notes": ["Our DFT code projects the states on free atoms' orbitals, made orthogonal by Löwdin's method, and our own script averages over energy, so counts and shares are approximate.", "A shell's centre is the mean energy of the middle 80% of its filled states, over all its element's atoms, and its marks are the means around their 10% and 90% points. Its count includes its share of the bonds, so a formally empty shell has one too.", "Energies are from the Fermi level, and states are counted down to −12 eV, or −17 for La 5d, Te 5s and Te 5p. A shell may have gaps between its marks, so its centre is a mean and needn't be a level. Weight in a distant band can pull a mark far out, and the centre too.", "Densities of states are of both spins, and are converged to about 5%, except beside narrow peaks and in dips. Those at the Fermi level are averaged over about 0.1 eV, so beside a steep edge they take in its tail.", "The rest of the states lies in shells that aren't named, such as most elements' outer s, or in no orbital, as between the atoms. Most metals' empty p shells aren't projected on, so their neighbours' counts and shares take in part of that weight.", "The d shell of La is wide enough to take in part of the neighbours' states, so its weight in the filled states and at the Fermi level can be too high.", "The f shell of La is empty in the free atom, so its count is mixed in from other states, and its weight in the filled states and at the Fermi level depends much on the projection.", "These states are calculated without spin–orbit coupling, which would split Te 5p."], "caution": "The crystal's structure or ground state is in some doubt; see the notes after the results.", "structure": {"cell": {"a": 4.493, "b": 4.273, "c": 12.684}, "sites": [["La", "2a", 0, 0, 0], ["Mg", "2b", 0.5, 0, 0.2183], ["Te", "2a", 0, 0, 0.703], ["Te", "2b", 0.5, 0, 0.4361]], "relaxed_in": "r²SCAN+rVV10", "starting_structure": "a calculated one from the Alexandria database"}, "values": {"filled_shells": {"La 5d": {"electrons_per_atom": 2.2, "centre_eV": null, "lower_mark_eV": null, "upper_mark_eV": -0.6}, "La 4f": {"electrons_per_atom": 0.2, "centre_eV": -2.23, "lower_mark_eV": -4.9, "upper_mark_eV": -0.3}, "Te 5s": {"electrons_per_atom": 1.7, "centre_eV": -11.62, "lower_mark_eV": -12.0, "upper_mark_eV": -10.9}, "Te 5p": {"electrons_per_atom": 4.7, "centre_eV": -3.27, "lower_mark_eV": -4.8, "upper_mark_eV": -2.1}}, "states_at_the_fermi_level_per_eV_per_atom": 0.12, "mean_states_per_eV_per_atom_in_ranges_from_the_fermi_level": {"−1.5 to 0 eV": 0.17, "−0.3 to 0 eV": 0.16, "0 to 0.3 eV": 0.13, "0 to 1.5 eV": 0.5}, "shares_at_the_fermi_level_percent": {"La 5d": 50, "Te 5p": 18, "La 4f": 9, "the rest": 23}, "states_at_the_fermi_level_per_eV_per_atom_of_its_element": {"La 5d": 0.23, "La 4f": 0.041, "Te 5s": 0.001, "Te 5p": 0.041}}, "ground_state": {"method": "r²SCAN+rVV10", "program": "our DFT code", "energy_above_hull_meV_per_atom": 52, "magnetic_order": "antiferromagnetic"}, "notes_on_the_results": {"notes": ["Part of La 5d lies far down, among the s bands, which pull its lower mark down to −8.8 eV, and can pull its centre too, which comes out at −3.12 eV, so neither is given as a value.", "Within 1.5 eV of the Fermi level the density of states, per eV and atom and averaged over about 0.1 eV, is highest (2.53) at the upper end of that range. Unaveraged, it is under 0.002, as in a gap or a very light band, from about −1.48 to −1.28 eV.", "The remaining notes are on the crystal's structure and ground state.", "Only some starts reach its moments, and DFT often gives such a metal moments that the real one lacks, so this one's may not be real.", "The ground state's bands, in r²SCAN+rVV10, touch or overlap only slightly, and that functional can close a real gap."]}, "run_times": {"this_property": ["Our DFT code, r²SCAN+rVV10 single point with density of states, 2 runs (8 atoms, 240 k-points, 1,320-point k-mesh for the density of states, spin-polarised): 1.9 to 2.2 min each on 16 vCPUs (Intel Xeon)."]}}